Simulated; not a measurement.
{"material": "amorphous SiO₂/largely crystalline HfO₂ with an oxide layer of 50% Lu and 50% Y", "family": "dipole layers between amorphous silica and largely crystalline hafnia", "design": {"dopant": "Lu", "codopant": "Y", "share": 50}, "added_cations_1e14_per_cm2": {"Lu": 3.63, "Y": 3.63}, "method": "Learned potentials made this structure. NEP89 quenched the two films, and PET-MAD relaxed them, and then, with every mass set to 25 u, melted the middle of the stack at 5000 K, held it at 3200 K for 4.5 ps, cooled it to 1400 K in 9 ps and then to 100 K, and relaxed it. r²SCAN at 500 eV (PAW, Γ point, dipole correction) then relaxed it for up to 12 steps, towards 0.12 eV/Å. Atoms tagged 0 stayed where the potentials put them, and those tagged 2 moved as one body. The undoped stacks' and crystalline oxides' values were calculated beforehand in the DFT code, with the same PAW files. A threshold shift is the vacuum step of a blank, which is the same stack with a layer of HfO₂, less this stack's.", "check_against_measurements": "This method missed its check: for six elements, differences between mean shifts were 0.32 V off, where 0.25 was allowed and predicting no change gives 0.44. That supports a large change's direction, and not its size. The other quantities are unchecked. No measured shift was compared for Lu. Measured with Y alone, in other stacks: −0.14 V for 0.1 nm of its oxide, and −0.22 V for 0.7 nm (Zheng et al., IEEE Transactions on Electron Devices, 2022).", "limits": "There is no silicon channel, gate metal or fixed charge, and the layer was put at the interface by hand. The potentials have no explicit long-range electrostatics. PET-MAD's energies favour large dipoles more than r²SCAN's do, so it probably exaggerates differences between layers. The slab's free faces can set its gap. The melt's height is fixed by an assumed volume for each oxide, which the added thickness mostly repeats.", "note": "This is one small glass. Its step scatters from glass to glass by 0.6 to 1.2 V, depending on the layer, so only the mean of many is a prediction. A state's shares are as the DFT code divides it among the atoms, and another division would give other shares.", "zero_of_the_shifts": "The blank only adds HfO₂ to HfO₂, which should shift nothing, yet its vacuum step lies 0.26 ± 0.05 V from that of the stack with no layer, for an unknown cause. So the zero of these shifts is unsure by about that much, and those from the blank were mostly more negative than the measured ones.", "threshold_shift_of_all_cells_V": {"mean": -0.373, "standard_error": 0.077, "cells": 128, "mean_from_the_stack_with_no_layer": -0.108}, "r2SCAN": {"vacuum_step_hafnia_less_silica_eV": -0.916, "slab_gap_eV": 4.393, "highest_filled_state_shares": {"Si": 0.0, "O": 0.94, "Hf": 0.05, "Lu": 0.0, "Y": 0.0}, "lowest_empty_state_shares": {"Si": 0.0, "O": 0.43, "Hf": 0.53, "Lu": 0.02, "Y": 0.03}, "threshold_shift_V": -0.925, "largest_force_left_eV_per_angstrom": 0.365, "dopants": {"Lu": {"effective_coordination_number": 5.59, "oxygen_bond_angstrom": 2.237, "share_of_its_oxygens_on_Si": 0.48, "share_of_its_oxygens_on_Hf": 0.67}, "Y": {"effective_coordination_number": 5.21, "oxygen_bond_angstrom": 2.269, "share_of_its_oxygens_on_Si": 0.6, "share_of_its_oxygens_on_Hf": 0.45}}, "Si_O_Si_bridges": 40, "oxygens_on_one_Si": 17, "O_O_bonds": 0}, "structure_from_the_learned_potentials": {"cell_angstrom": [10.5, 10.5, 29.0], "elements": "Si O O O O Si Si O O O Si O Si O O Si Si O Si Si O O O O O O O Si O O Si O O O O O O O Si O Si Si O O Si O Si O O O O Si O O O O Si O O O Si O O Si O O Si O O Si Si Si O O O O Hf O O Hf Hf O O O O O Hf O O O O O Hf O O O Hf O O O O O O Hf O O Hf Hf Hf O O O O O Hf O O Hf Hf Hf O O Hf O O Hf O O O O Hf Hf O O Hf O Hf O Hf Hf O Hf Hf O Lu O O Y O Y Lu Lu Y Lu Y O O O O O O O O O", "tags": "11111010010010001101010101001101001111001001101010010010000111100101101111211121121112111212112221221111212212122111111222222121212211222212222211111111111111111111", "positions_angstrom": [[7.341, 2.754, 12.438], [5.396, 9.585, 12.815], [8.619, 2.449, 13.412], [10.232, 8.277, 13.139], [10.306, 4.449, 16.118], [1.683, 9.349, 5.956], [9.499, 6.118, 9.6], [3.358, 4.165, 8.552], [4.925, 0.256, 5.714], [7.713, 8.282, 12.729], [9.61, 0.079, 6.141], [5.833, 0.377, 8.181], [3.353, 2.446, 11.447], [0.012, 7.313, 8.833], [5.95, 8.423, 5.385], [5.747, 9.278, 8.451], [8.873, 2.957, 9.827], [1.737, 2.845, 11.772], [7.364, 8.308, 6.229], [8.908, 5.262, 16.223], [2.105, 6.207, 7.8], [9.766, 1.734, 10.518], [8.967, 1.576, 5.963], [2.23, 10.045, 14.767], [4.511, 8.769, 7.505], [5.302, 8.794, 9.919], [7.072, 8.589, 7.812], [4.584, 9.181, 5.911], [9.718, 4.411, 9.67], [3.751, 4.026, 11.705], [1.116, 0.447, 8.262], [6.644, 1.315, 11.947], [8.209, 4.13, 6.653], [3.106, 8.949, 5.233], [5.357, 7.171, 11.886], [1.594, 5.214, 13.123], [6.288, 3.636, 13.249], [2.112, 0.185, 18.015], [8.014, 2.541, 6.885], [8.266, 6.064, 8.553], [6.088, 8.103, 12.99], [0.682, 6.831, 7.428], [0.907, 7.991, 6.35], [3.878, 9.28, 16.414], [5.456, 0.686, 12.823], [1.533, 2.036, 8.247], [2.261, 8.785, 15.918], [8.243, 2.182, 8.457], [1.708, 5.203, 10.406], [2.145, 10.183, 7.268], [6.48, 2.259, 6.477], [10.382, 0.251, 10.845], [10.131, 0.107, 7.698], [10.202, 5.732, 6.772], [5.743, 1.146, 14.347], [7.892, 6.78, 6.06], [8.597, 5.654, 7.004], [3.987, 2.076, 7.287], [8.492, 9.428, 5.821], [9.213, 6.813, 11.038], [2.16, 4.518, 11.83], [3.835, 6.505, 9.728], [7.796, 3.347, 10.971], [5.31, 1.259, 6.918], [0.48, 10.253, 5.262], [3.53, 1.962, 9.924], [3.064, 2.584, 8.485], [1.069, 10.423, 9.784], [3.039, 8.374, 11.461], [2.675, 5.5, 9.12], [4.314, 7.715, 10.723], [9.134, 8.194, 11.928], [5.673, 5.447, 17.923], [3.729, 2.584, 19.494], [1.976, 9.237, 21.953], [8.897, 5.493, 17.94], [7.284, 9.352, 18.445], [5.507, 8.089, 18.055], [8.974, 9.237, 21.951], [5.373, 0.408, 16.177], [2.064, 6.584, 19.542], [3.726, 8.911, 23.766], [8.969, 2.919, 18.048], [3.739, 5.422, 20.111], [0.201, 0.19, 20.07], [1.972, 1.264, 21.751], [0.256, 4.115, 18.323], [5.939, 7.618, 14.506], [2.242, 8.076, 17.924], [5.475, 3.985, 21.951], [1.721, 5.439, 17.873], [8.976, 3.989, 21.955], [5.443, 6.609, 19.638], [5.432, 0.133, 18.24], [3.725, 1.218, 23.706], [0.224, 6.47, 23.716], [3.727, 10.35, 22.235], [0.175, 5.324, 20.031], [7.225, 6.469, 23.711], [1.976, 3.988, 21.95], [7.258, 7.86, 19.864], [7.313, 0.104, 20.089], [3.666, 0.11, 20.145], [5.327, 1.536, 19.743], [0.228, 3.659, 23.765], [0.286, 7.79, 19.777], [5.475, 7.764, 23.341], [0.224, 10.352, 22.236], [7.169, 4.152, 18.276], [7.224, 3.659, 23.767], [1.488, 2.622, 17.686], [0.224, 8.912, 23.764], [8.973, 1.265, 21.755], [8.897, 8.215, 17.92], [1.909, 1.451, 16.098], [6.99, 2.648, 19.607], [2.618, 7.366, 15.198], [9.027, 1.54, 19.682], [9.011, 6.819, 19.624], [8.974, 7.765, 23.342], [8.976, 6.516, 21.757], [3.726, 6.468, 23.713], [5.474, 2.513, 23.341], [5.473, 1.264, 21.755], [0.225, 1.218, 23.708], [1.981, 1.579, 19.572], [7.223, 8.91, 23.766], [4.114, 4.949, 15.494], [5.473, 6.512, 21.758], [8.858, 6.598, 15.399], [8.975, 2.513, 23.341], [1.974, 7.766, 23.345], [3.762, 7.862, 19.949], [7.277, 5.308, 20.023], [0.225, 5.104, 22.242], [5.476, 9.235, 21.949], [3.726, 5.102, 22.24], [7.226, 1.218, 23.712], [3.76, 9.283, 18.578], [7.226, 5.101, 22.24], [1.974, 6.516, 21.76], [1.975, 2.514, 23.337], [7.226, 10.352, 22.238], [3.725, 3.66, 23.765], [8.526, 1.628, 16.354], [7.327, 9.983, 16.228], [10.386, 1.124, 15.415], [9.094, 8.629, 15.332], [0.649, 0.311, 12.287], [1.944, 5.09, 15.338], [1.755, 9.053, 12.919], [5.491, 3.395, 15.147], [0.22, 2.176, 13.446], [0.292, 9.323, 18.343], [4.801, 6.9, 16.124], [7.576, 4.323, 16.115], [3.988, 1.309, 12.394], [6.429, 2.164, 16.769], [8.952, 0.324, 18.064], [3.899, 1.729, 16.113], [0.602, 8.853, 16.19], [0.263, 2.706, 19.875], [1.811, 2.904, 14.778], [9.33, 9.507, 10.953]]}, "structure_after_r2SCAN": {"cell_angstrom": [10.5, 10.5, 29.0], "elements": "Si O O O O Si Si O O O Si O Si O O Si Si O Si Si O O O O O O O Si O O Si O O O O O O O Si O Si Si O O Si O Si O O O O Si O O O O Si O O O Si O O Si O O Si O O Si Si Si O O O O Hf O O Hf Hf O O O O O Hf O O O O O Hf O O O Hf O O O O O O Hf O O Hf Hf Hf O O O O O Hf O O Hf Hf Hf O O Hf O O Hf O O O O Hf Hf O O Hf O Hf O Hf Hf O Hf Hf O Lu O O Y O Y Lu Lu Y Lu Y O O O O O O O O O", "tags": "11111010010010001101010101001101001111001001101010010010000111100101101111211121121112111212112221221111212212122111111222222121212211222212222211111111111111111111", "positions_angstrom": [[7.246, 2.651, 12.345], [5.338, 9.541, 12.904], [8.448, 2.238, 13.381], [10.145, 8.145, 12.962], [10.228, 3.97, 15.6], [1.683, 9.349, 5.956], [9.512, 6.078, 9.564], [3.358, 4.165, 8.552], [4.925, 0.256, 5.714], [7.667, 8.351, 12.531], [9.61, 0.079, 6.141], [5.833, 0.377, 8.181], [3.342, 2.37, 11.405], [0.012, 7.313, 8.833], [5.95, 8.423, 5.385], [5.747, 9.278, 8.451], [8.868, 2.94, 9.816], [1.673, 2.624, 11.464], [7.364, 8.308, 6.229], [8.824, 4.771, 15.739], [2.105, 6.207, 7.8], [9.744, 1.72, 10.52], [8.967, 1.576, 5.963], [2.121, 9.799, 14.681], [4.511, 8.769, 7.505], [5.311, 8.791, 9.918], [7.072, 8.589, 7.812], [4.584, 9.181, 5.911], [9.725, 4.379, 9.634], [3.551, 3.978, 11.752], [1.116, 0.447, 8.262], [6.598, 1.22, 11.723], [8.209, 4.13, 6.653], [3.106, 8.949, 5.233], [5.299, 7.148, 11.847], [1.018, 4.7, 12.896], [6.105, 3.473, 13.087], [2.053, -0.228, 17.544], [8.014, 2.541, 6.885], [8.266, 6.064, 8.553], [6.094, 8.07, 12.896], [0.682, 6.831, 7.428], [0.907, 7.991, 6.35], [3.958, 8.88, 15.92], [5.494, 0.645, 12.727], [1.533, 2.036, 8.247], [2.085, 8.37, 15.613], [8.243, 2.182, 8.457], [1.635, 5.203, 10.337], [2.145, 10.183, 7.268], [6.48, 2.259, 6.477], [10.382, 0.241, 10.829], [10.131, 0.107, 7.698], [10.202, 5.732, 6.772], [6.019, 1.084, 14.217], [7.892, 6.78, 6.06], [8.597, 5.654, 7.004], [3.987, 2.076, 7.287], [8.492, 9.428, 5.821], [9.131, 6.761, 10.965], [1.922, 4.297, 11.663], [3.847, 6.475, 9.707], [7.804, 3.345, 10.961], [5.31, 1.259, 6.918], [0.48, 10.253, 5.262], [3.645, 1.95, 9.881], [3.064, 2.584, 8.485], [1.09, 10.434, 9.781], [3.004, 8.383, 11.339], [2.675, 5.5, 9.12], [4.291, 7.709, 10.67], [9.086, 8.183, 11.746], [5.66, 5.034, 17.402], [3.742, 2.182, 19.072], [1.93, 8.832, 21.444], [8.839, 5.057, 17.432], [7.22, 8.973, 17.995], [5.459, 7.675, 17.642], [8.928, 8.832, 21.442], [5.256, -0.046, 15.76], [1.978, 6.142, 19.058], [3.68, 8.506, 23.257], [8.928, 2.501, 17.573], [3.683, 5.011, 19.584], [0.171, -0.216, 19.59], [1.925, 0.859, 21.242], [0.181, 3.665, 17.868], [6.156, 7.486, 14.38], [2.266, 7.695, 17.205], [5.429, 3.58, 21.443], [1.593, 5.083, 17.354], [8.93, 3.584, 21.446], [5.397, 6.169, 19.131], [5.375, -0.318, 17.771], [3.678, 0.813, 23.197], [0.178, 6.065, 23.207], [3.68, 9.945, 21.726], [0.13, 4.912, 19.537], [7.179, 6.064, 23.202], [1.93, 3.584, 21.441], [7.233, 7.486, 19.405], [7.231, -0.278, 19.595], [3.644, -0.282, 19.642], [5.391, 1.189, 19.191], [0.182, 3.254, 23.256], [0.24, 7.375, 19.167], [5.429, 7.359, 22.833], [0.178, 9.947, 21.727], [7.117, 3.657, 17.853], [7.178, 3.254, 23.258], [1.548, 2.286, 17.329], [0.178, 8.507, 23.256], [8.927, 0.86, 21.246], [8.76, 7.778, 17.382], [1.854, 1.156, 15.705], [7.088, 2.296, 19.381], [2.465, 7.157, 14.58], [8.982, 1.148, 19.202], [8.93, 6.401, 19.1], [8.928, 7.36, 22.833], [8.93, 6.111, 21.248], [3.68, 6.064, 23.205], [5.428, 2.108, 22.832], [5.426, 0.859, 21.246], [0.178, 0.814, 23.199], [1.976, 1.189, 19.121], [7.177, 8.505, 23.257], [3.975, 4.753, 15.093], [5.427, 6.107, 21.249], [8.732, 6.072, 14.869], [8.929, 2.108, 22.832], [1.928, 7.361, 22.836], [3.606, 7.441, 19.382], [7.205, 4.946, 19.542], [0.179, 4.699, 21.733], [5.43, 8.83, 21.44], [3.68, 4.697, 21.731], [7.18, 0.812, 23.203], [3.708, 8.913, 18.097], [7.18, 4.696, 21.731], [1.928, 6.111, 21.252], [1.929, 2.108, 22.828], [7.18, 9.946, 21.729], [3.679, 3.254, 23.256], [8.336, 1.353, 15.74], [7.245, 9.731, 15.799], [10.339, 1.026, 15.122], [8.843, 8.134, 14.974], [0.575, 0.26, 12.288], [1.836, 4.854, 15.028], [1.654, 8.892, 12.825], [5.335, 3.15, 15.044], [0.117, 2.31, 13.277], [0.128, 8.998, 17.838], [4.745, 6.635, 15.723], [7.539, 3.753, 15.68], [4.004, 1.276, 12.394], [6.215, 1.946, 16.881], [8.883, -0.099, 17.603], [3.903, 1.375, 15.677], [0.399, 8.413, 15.737], [0.212, 2.3, 19.422], [1.906, 2.668, 14.451], [9.328, 9.488, 10.796]]}, "run_times": ["melt and quench of 2 cells with the learned potential PET-MAD, 64 runs (164 atoms): 2,047 to 5,212 s each on 4 vCPUs (AMD EPYC, Intel Xeon).", "r²SCAN relaxation, 128 runs (164 atoms): 135 to 1,045 s each on 16 vCPUs (AMD EPYC, Intel Xeon).", "HSE06 single point, 4 runs (164 atoms): 810 to 1,024 s each on 16 vCPUs (Intel Xeon)."]}